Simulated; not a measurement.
{"formula": "K2Hg2TeO6", "space_group": "C2/m", "property": "orbital make-up of the electronic states", "method": {"name": "r²SCAN, with Löwdin's projections of the states", "program": "our DFT code", "known_error": "In our tests on 61 crystals, our DFT code and VASP agreed within 0.05 eV on a centre and 1 point on a share nine times in ten, but another choice of orbitals often changes a share by 10 to 60% of itself, and typically moves a centre by 0.1 eV, or by 0.3 for an early metal's d and 0.7 for a metal's p."}, "notes": ["Our DFT code projects the states on free atoms' orbitals, made orthogonal by Löwdin's method, and our own script averages over energy, so counts and shares are approximate.", "A shell's centre is the mean energy of the middle 80% of its filled states, over all its element's atoms, and its marks are the means around their 10% and 90% points. Its count includes its share of the bonds, so a formally empty shell has one too.", "What a shell has below the lowest energy that is counted, as in the 2s bands of N, O and F, is left out, so its count can be short.", "Energies are from the valence-band top, and states are counted down to −12 eV, or −17 for K 3p, Hg 5d and Te 5s. A shell may have gaps between its marks, so its centre is a mean and needn't be a level. Weight in a distant band can pull a mark far out, and the centre too.", "The shares of the highest filled and the lowest empty state are means over any states that are degenerate with them. Those within 0.3 eV can differ, since a flatter band nearby can outweigh that state.", "These states are calculated without spin–orbit coupling, which would split Hg 5d and Te 5p."], "caution": "Some of these results are doubtful; see the notes after them.", "values": {"filled_shells": {"K 3p": {"electrons_per_atom": 6.0, "centre_eV": -12.59, "lower_mark_eV": -12.9, "upper_mark_eV": -12.4}, "Hg 5d": {"electrons_per_atom": 9.9, "centre_eV": -5.46, "lower_mark_eV": -6.4, "upper_mark_eV": -3.1}, "Te 5s": {"electrons_per_atom": 0.7, "centre_eV": -9.53, "lower_mark_eV": -9.7, "upper_mark_eV": -9.0}, "Te 5p": {"electrons_per_atom": 1.3, "centre_eV": -5.28, "lower_mark_eV": -6.7, "upper_mark_eV": -3.7}, "O 2p": {"electrons_per_atom": 5.1, "centre_eV": -2.64, "lower_mark_eV": -5.9, "upper_mark_eV": -0.6}}, "shares_within_0.3_eV_of_the_valence_band_top_percent": {"O 2p": 83, "Hg 5d": 15, "the rest": 2}, "shares_within_0.3_eV_of_the_conduction_band_bottom_percent": {"O 2p": 28, "Te 5s": 3, "Hg 5d": 2, "the rest": 67}, "shares_of_the_highest_filled_state_percent": {"O 2p": 84, "Hg 5d": 15, "the rest": 1}, "shares_of_the_lowest_empty_state_percent": {"O 2p": 24, "Te 5s": 3, "Hg 5d": 2, "the rest": 71}}, "structure": {"cell": {"a": 6.073, "b": 9.793, "c": 6.583, "beta": 112.28}, "sites": [["K", "4g", 0, 0.1831, 0], ["Hg", "4h", 0, 0.334, 0.5], ["Te", "2c", 0, 0, 0.5], ["O", "4i", 0.2134, 0, 0.3356], ["O", "8j", 0.1936, 0.1415, 0.6934]], "relaxed_in": "r²SCAN", "starting_structure": "a calculated one from the Alexandria database"}, "ground_state": {"method": "r²SCAN", "program": "our DFT code", "energy_above_hull_meV_per_atom": 37, "magnetic_order": "none"}, "notes_on_the_results": {"notes": ["The highest energy at which K 3p holds most of the states is −12.31 eV, and the next band begins 2.55 eV above that.", "The rest of the states lies in shells that aren't named, such as most elements' outer s, or in no orbital, as between the atoms. At the conduction-band bottom it is so large that the named shells are a poor description. Most metals' empty p shells aren't projected on, so their neighbours' counts and shares take in part of that weight.", "The remaining notes are on the crystal's structure and ground state.", "At its size, the gap in r²SCAN is typically 20 to 40% too narrow, by our tests, and can be under half the real one."]}, "run_times": {"this_property": ["Our DFT code, r²SCAN single point with density of states (11 atoms, 100 k-points, 1,296-point k-mesh for the density of states): 34 s on 16 vCPUs (Intel Xeon)."]}}